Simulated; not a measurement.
{"formula": "LiTa3O8", "space_group": "C2/c", "property": "point defect", "of": {"defect": "C on O's site", "site": ["O", "8f", 0.1166, 0.3219, 0.0754]}, "method": {"name": "HSE06 supercell at one k-point, with the atoms relaxed from where r²SCAN left them after a search in PBEsol, and corrected for its size, with r²SCAN's changes of energy in a larger supercell of 192 atoms", "program": "VASP 6.6.1, with our DFT code for the band gap and the permittivities, and pydefect 0.10.1 for the correction", "known_error": "Only two deep acceptors' levels were checked, which were 0.06 and 0.13 eV deeper than measured; those tests had no larger supercell and no relaxation in the hybrid."}, "notes": ["In such a compound of Ta, HSE06's gap may be too wide as well as too narrow, and the levels' depths err with it.", "The remaining notes are on the crystal's structure and ground state.", "In a wide-gap oxide of Ti, V, Nb, Ta, Mo or W, the gap in r²SCAN is typically 0 to 15% below the measured edge of absorption, by our tests."], "caution": "Some of these results are doubtful; see the notes after them.", "structure": {"cell": {"a": 9.429, "b": 11.565, "c": 5.045, "beta": 90.95}, "sites": [["Li", "4e", 0, 0.1571, 0.25], ["Ta", "4e", 0, 0.6692, 0.25], ["Ta", "8f", 0.2406, 0.0868, 0.7463], ["O", "8f", 0.1167, 0.197, 0.6048], ["O", "8f", 0.1166, 0.3219, 0.0754], ["O", "8f", 0.1325, 0.4365, 0.5817], ["O", "8f", 0.1461, 0.0491, 0.0639]], "relaxed_in": "r²SCAN", "starting_structure": "a calculated one from the Materials Project"}, "values": {"host_band_gap_eV": 4.98, "stable_charges": null, "transition_levels": [{"charges": "+4/+2", "above_valence_band_eV": 2.82, "below_conduction_band_eV": 2.16}, {"charges": "+2/+1", "above_valence_band_eV": 3.23, "below_conduction_band_eV": 1.75}, {"charges": "+1/-2", "above_valence_band_eV": null, "below_conduction_band_eV": null}]}, "ground_state": {"method": "r²SCAN", "program": "our DFT code", "energy_above_hull_meV_per_atom": 0, "magnetic_order": "none"}, "notes_on_the_results": {"notes": ["Charges from +4 to −2 were calculated, in a supercell of 96 atoms whose images lie 10.1 Å apart. There, at one mean-value k-point, away from Γ, VASP relaxed 174 defect structures with PBEsol, and then, with r²SCAN, the best at each charge that the defect held. A relaxation stops, often at its first step in the second functional, once it is predicted to gain under 4 meV more in the first or 8 meV in the second, and that gain is counted. One that runs out of steps may have up to 50 meV left. The size correction (after Kumagai and Oba) uses a static permittivity of 24 to 30 by axis. Each of three sites of O had its own search through the charges. The numbers here are for the site O2, on which the defect costs least in r²SCAN, to within 0.05 eV, at a charge of +1. Of the four sites that O has, only three were calculated.", "VASP then relaxed the perfect cell and seven of the defect's structures in HSE06, on the same lattice. The perfect cell's atoms moved by up to 0.02 Å, which gained 0.12 eV, and the defect's structures were given the same moves beforehand. The valence-band top is the perfect cell's highest level, moved by r²SCAN's step from its k-point to the true top. The gap of 4.98 eV is HSE06's by our DFT code on r²SCAN's structure, plus the 0.04 eV by which relaxing widened it at the cell's k-point. These values leave out spin–orbit coupling, which narrows the ground state's gap by 0.03 eV.", "The study in r²SCAN has these doubts. The closed shell at a charge of 0 came out unstable beside a stable open one, from whose structure it wasn't started. So a lower form or spin of it may have been missed, and its energy and levels aren't settled. That charge may be the lowest in mid-gap, so the energy there isn't settled. The hybrid started only from its structures, so a level beside a charge of 0 isn't settled here either.", "With r²SCAN, VASP also relaxed the states that are stable or nearly so in a larger supercell, of 192 atoms whose images lie 13.7 Å apart, and corrected them likewise. That changed their energies by +0.49 eV at +4, +0.19 eV at +3, +0.06 eV at +2, +0.02 eV at +1, 0.00 eV at 0, +0.03 eV at −1 and +0.08 eV at −2. HSE06 wasn't run in that cell, and its energies at those charges are given the same changes. A still larger cell might move a level by up to as much again, either way.", "As the Fermi level rises through the gap, the defect's charge seems to go from +4 to +2, then +1, then −2. (+4/+2) lies 2.82 eV above the valence-band top and 2.16 eV below the conduction-band bottom. It takes more than one electron at once (negative U), and there the charge +3 lies 0.10 eV higher. (+2/+1) lies 3.23 eV above the valence-band top and 1.75 eV below the conduction-band bottom. (+1/−2) isn't settled, and came out 3.53 eV above the valence-band top and 1.45 eV below the conduction-band bottom. It takes more than one electron at once (negative U), and there the charge 0 lies 0.07 eV higher and −1 lies 0.51 eV higher.", "Counting from the valence-band top, the study from r²SCAN's energies, in HSE06's gap of 4.94 eV on r²SCAN's structure, has (+4/+2) at 2.68 eV; (+2/+1) at 3.07 eV; (+1/−2) at 3.41 eV. Not all of that study's levels are settled.", "At a charge of −2, it has 2 Ta at 1.94 Å and 1 Li at 2.30 Å, where O had 2 Ta at 1.92 to 1.96 Å and 1 Li at 2.40 Å, and lies 0.6 Å off the site. At a charge of +1, with one unpaired electron and 53% of the atoms' spin on one C, it has 1 O at 1.39 Å, where O had 2 Ta at 1.92 to 1.96 Å (of which 2 Ta are now 2.20 Å away), and lies 0.8 Å off the site, and one O atom has moved 0.7 Å towards the defect's site. At a charge of +2, it has 1 O at 1.30 Å, where O had 2 Ta at 1.92 to 1.96 Å (of which 2 Ta are now 2.28 to 2.31 Å away), and lies 0.8 Å off the site, and one O atom has moved 0.8 Å towards the defect's site. At a charge of +4, it has 2 O at 1.31 Å, where O had 2 Ta at 1.92 to 1.96 Å (of which 2 Ta are now 2.46 to 2.94 Å away), and lies 1.5 Å off the site, and one O atom has moved 1.0 Å towards the defect's site.", "The defect's own relaxation in HSE06 gained 0.05 eV at +4, 0.04 eV at +3, 0.04 eV at +2, 0.03 eV at +1, 0.03 eV at 0, 0.03 eV at −1 and 0.03 eV at −2.", "The following capture's numbers are only for information, and aren't settled, since one of its two states isn't counted as stable. At a charge of +2 the defect can capture a hole from the valence-band top, which frees 2.72 eV. The atoms then move, by 7.1 amu^½ Å in mass-weighted distance, and give 1.48 eV to phonons, so the emission peaks at 1.25 eV. Of that relaxation, 0.40 eV is the correction for the cell's size, mostly for the ions' polarisation beyond it. The motion and its forces are only those within the cell. By the forces that set off that motion, the phonons' mean energy is 96 meV, and so the Huang–Rhys factor is 15. That makes the band 0.88 eV wide at half its height in the cold, and 0.91 eV at 300 K. The two states' parabolas cross 0.26 eV up, which is the classical barrier to capture without light. Any error in HSE06's gap passes into these energies. This capture is at the level (+3/+2), 2.72 eV above the valence-band top and 2.26 eV below the conduction-band bottom. That isn't among the levels above, since the state at a charge of +3 misses being stable by 0.10 eV where it comes nearest. In that state, with one unpaired electron and 50% of the atoms' spin on one C, it has 2 O at 1.39 Å, where O had 2 Ta at 1.92 to 1.96 Å (of which 2 Ta are now 2.36 to 2.52 Å away), and lies 1.2 Å off the site.", "The levels on the other sites are only for information, and are from r²SCAN's energies in the first supercell, counted from HSE06's valence-band top. On O1 it costs 0.04 eV less in mid-gap, and has (+4/−2) at 3.13 eV. On O4 it costs 0.12 eV less in mid-gap, and has (+4/+2) at 2.99 eV; (+2/−2) at 3.32 eV.", "No charge more positive than +4 was calculated, though it may reach one, so a level may be missing. Only the nearest neighbours are listed, so longer bonds may be left out. An element's sites are numbered in the order in which the structure lists them."]}, "run_times": {"this_property": ["Our DFT code, r²SCAN single point (24 atoms, 36 k-points): 7 s on 4 vCPUs (AMD EPYC 9R45).", "Our DFT code, HSE06 single point with band energies (24 atoms, 24 k-points, bands at 6 k-points): 64 s on 16 vCPUs (AMD EPYC).", "Our DFT code, r²SCAN single point with band energies (24 atoms, 90 k-points, bands at 4 k-points): 7 s on 16 vCPUs (AMD EPYC).", "Our DFT code, r²SCAN DFPT Γ-point phonons, permittivity and Born charges with their ground state (24 atoms, 36 k-points, further k-points of its own for the field's response): 52 s on 16 vCPUs (AMD EPYC).", "pydefect, finite-size charge corrections, 165 runs: 2 to 4 s each on 4 vCPUs, summing to 7.3 min.", "Its runs, timed or not, include those on the perfect crystal, and the semilocal search for the defect's structures."]}}